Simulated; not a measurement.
{"formula": "NbNi2Pt2", "space_group": "C2/c", "property": "orbital make-up of the electronic states", "method": {"name": "r²SCAN, with Löwdin's projections of the states", "program": "our DFT code", "known_error": "In our tests on 61 crystals, our DFT code and VASP agreed within 0.05 eV on a centre and 1 point on a share nine times in ten, but another choice of orbitals often changes a share by 10 to 60% of itself, and typically moves a centre by 0.1 eV, or by 0.3 for an early metal's d and 0.7 for a metal's p."}, "notes": ["Our DFT code projects the states on free atoms' orbitals, made orthogonal by Löwdin's method, and our own script averages over energy, so counts and shares are approximate.", "A shell's centre is the mean energy of the middle 80% of its filled states, over all its element's atoms, and its marks are the means around their 10% and 90% points. Its count includes its share of the bonds, so a formally empty shell has one too.", "Energies are from the Fermi level, and states are counted down to −12 eV, or −17 for Nb 4d. A shell may have gaps between its marks, so its centre is a mean and needn't be a level. Weight in a distant band can pull a mark far out, and the centre too.", "Densities of states are of both spins, and are converged to about 5%, except beside narrow peaks and in dips. Those at the Fermi level are averaged over about 0.1 eV, so beside a steep edge they take in its tail.", "The rest of the states lies in shells that aren't named, such as most elements' outer s, or in no orbital, as between the atoms. Most metals' empty p shells aren't projected on, so their neighbours' counts and shares take in part of that weight.", "These states are calculated without spin–orbit coupling, which would split Pt 5d."], "values": {"filled_shells": {"Nb 4d": {"electrons_per_atom": 4.2, "centre_eV": -3.27, "lower_mark_eV": -6.0, "upper_mark_eV": -0.7}, "Ni 3d": {"electrons_per_atom": 8.8, "centre_eV": -1.69, "lower_mark_eV": -3.8, "upper_mark_eV": -0.5}, "Pt 5d": {"electrons_per_atom": 8.9, "centre_eV": -3.95, "lower_mark_eV": -5.9, "upper_mark_eV": -1.2}}, "states_at_the_fermi_level_per_eV_per_atom": 0.83, "mean_states_per_eV_per_atom_in_ranges_from_the_fermi_level": {"−1.5 to 0 eV": 1.53, "−0.3 to 0 eV": 1.0, "0 to 0.3 eV": 0.65, "0 to 1.5 eV": 0.55}, "shares_at_the_fermi_level_percent": {"Ni 3d": 44, "Pt 5d": 23, "Nb 4d": 19, "the rest": 14}, "states_at_the_fermi_level_per_eV_per_atom_of_its_element": {"Nb 4d": 0.78, "Ni 3d": 0.91, "Pt 5d": 0.49}}, "structure": {"cell": {"a": 9.246, "b": 4.58, "c": 6.93, "beta": 110.09}, "sites": [["Nb", "4e", 0, 0.1885, 0.25], ["Ni", "8f", 0.0999, 0.3358, 0.9479], ["Pt", "8f", 0.1889, 0.1771, 0.6485]], "relaxed_in": "r²SCAN", "starting_structure": "a calculated one from the Alexandria database"}, "ground_state": {"method": "r²SCAN", "program": "our DFT code", "energy_above_hull_meV_per_atom": 108, "magnetic_order": "none"}, "notes_on_the_results": {"notes": ["Within 1.5 eV of the Fermi level the density of states, per eV and atom and averaged over about 0.1 eV, is highest (2.14) at the lower end of that range. Within 1.5 eV of the Fermi level it is lowest (0.43) at +0.90 eV."]}, "run_times": {"this_property": ["Our DFT code, r²SCAN single point with density of states (10 atoms, 486 k-points, 2,560-point k-mesh for the density of states): 48 s on 16 vCPUs (AMD EPYC)."]}}